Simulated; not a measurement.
{"formula": "Hf5Ga2C3", "space_group": "R-3m", "property": "shifts of the vibrations at Γ with pressure", "method": {"name": "harmonic modes at Γ, from force constants by perturbation theory in r²SCAN, in cells with 2% less and more volume, with the shape and atoms relaxed", "program": "The DFT code, with our own scripts for the modes and their slopes", "known_error": "In our only test on a metal, Sb, the slope was nearly twice the measured one, while in 14 insulators without moments, half of 62 measured slopes, all under 10 cm⁻¹ per GPa, were met within 0.4."}, "notes": ["A Grüneisen parameter is −d ln ν/d ln V, and a slope is that times the frequency over the bulk modulus, both at zero pressure and 0 K.", "Under 50 cm⁻¹ neither a Grüneisen parameter nor a slope counts as a value, since a small error in the forces can change them much.", "In our tests, two codes' Grüneisen parameters differed by up to 0.15 for lines above 170 cm⁻¹, and mostly by up to 0.4 for those from 90 to 150, and none under 90 was compared. For a line near 90 cm⁻¹ that pressure softens fast, they were −5.9 and −4.4.", "In our tests on 20 non-magnetic metals in r²SCAN, 1.5 times the k-points along each axis changed the highest line's Grüneisen parameter by 3% or less in 18, and by 10 and 14% in the other two.", "The k-points can move a metal's low modes far: in our tests a denser mesh raised one by half in one metal, and made a large imaginary one real in another.", "The values leave out spin–orbit coupling."], "caution": "Some of these results are doubtful; see the notes after them.", "values": {"highest_mode_slope_cm-1_per_GPa": 3.8, "highest_mode_gruneisen_parameter": 0.98, "least_gruneisen_parameter_of_modes_from_50_cm-1": 0.95, "modes": [{"frequency_cm-1": 49, "symmetry": "Eu", "allowed_in": "infrared", "gruneisen_parameter": null, "slope_cm-1_per_GPa": null, "kinetic_energy_and_motion": "Hf 96%"}, {"frequency_cm-1": 75, "symmetry": "A2u", "allowed_in": "infrared", "gruneisen_parameter": 2.2, "slope_cm-1_per_GPa": 1.0, "kinetic_energy_and_motion": "Hf 96%"}, {"frequency_cm-1": 82, "symmetry": "Eg", "allowed_in": "Raman", "gruneisen_parameter": 1.4, "slope_cm-1_per_GPa": 0.7, "kinetic_energy_and_motion": "Hf 56%, Ga 43%"}, {"frequency_cm-1": 108, "symmetry": "Eu", "allowed_in": "infrared", "gruneisen_parameter": 2.5, "slope_cm-1_per_GPa": 1.7, "kinetic_energy_and_motion": "Ga 84%, Hf 16%"}, {"frequency_cm-1": 109, "symmetry": "Eg", "allowed_in": "Raman", "gruneisen_parameter": 2.0, "slope_cm-1_per_GPa": 1.4, "kinetic_energy_and_motion": "Hf 52%, Ga 47%"}, {"frequency_cm-1": 125, "symmetry": "A1g", "allowed_in": "Raman", "gruneisen_parameter": 1.0, "slope_cm-1_per_GPa": 0.8, "kinetic_energy_and_motion": "Hf 75%, Ga 24%"}, {"frequency_cm-1": 133, "symmetry": "Eg", "allowed_in": "Raman", "gruneisen_parameter": 1.3, "slope_cm-1_per_GPa": 1.1, "kinetic_energy_and_motion": "Hf 90%"}, {"frequency_cm-1": 142, "symmetry": "Eu", "allowed_in": "infrared", "gruneisen_parameter": 1.2, "slope_cm-1_per_GPa": 1.1, "kinetic_energy_and_motion": "Hf 98%"}, {"frequency_cm-1": 171, "symmetry": "A1g", "allowed_in": "Raman", "gruneisen_parameter": 1.12, "slope_cm-1_per_GPa": 1.2, "kinetic_energy_and_motion": "Hf 82%, Ga 18%"}, {"frequency_cm-1": 189, "symmetry": "A2u", "allowed_in": "infrared", "gruneisen_parameter": 1.72, "slope_cm-1_per_GPa": 2.0, "kinetic_energy_and_motion": "Hf 56%, Ga 44%"}, {"frequency_cm-1": 227, "symmetry": "A1g", "allowed_in": "Raman", "gruneisen_parameter": 1.87, "slope_cm-1_per_GPa": 2.7, "kinetic_energy_and_motion": "Ga 58%, Hf 42%"}, {"frequency_cm-1": 228, "symmetry": "A2u", "allowed_in": "infrared", "gruneisen_parameter": 1.74, "slope_cm-1_per_GPa": 2.5, "kinetic_energy_and_motion": "Hf 58%, Ga 42%"}, {"frequency_cm-1": 493, "symmetry": "A2u", "allowed_in": "infrared", "gruneisen_parameter": 1.15, "slope_cm-1_per_GPa": 3.5, "kinetic_energy_and_motion": "C 96%; stretches Hf–C"}, {"frequency_cm-1": 541, "symmetry": "A2u", "allowed_in": "infrared", "gruneisen_parameter": 1.04, "slope_cm-1_per_GPa": 3.5, "kinetic_energy_and_motion": "C 97%; stretches Hf–C"}, {"frequency_cm-1": 572, "symmetry": "Eu", "allowed_in": "infrared", "gruneisen_parameter": 1.0, "slope_cm-1_per_GPa": 3.6, "kinetic_energy_and_motion": "C 96%; stretches Hf–C"}, {"frequency_cm-1": 584, "symmetry": "Eg", "allowed_in": "Raman", "gruneisen_parameter": 0.99, "slope_cm-1_per_GPa": 3.6, "kinetic_energy_and_motion": "C 98%; stretches Hf–C"}, {"frequency_cm-1": 587, "symmetry": "Eu", "allowed_in": "infrared", "gruneisen_parameter": 0.95, "slope_cm-1_per_GPa": 3.5, "kinetic_energy_and_motion": "C 97%; stretches Hf–C"}, {"frequency_cm-1": 623, "symmetry": "A1g", "allowed_in": "Raman", "gruneisen_parameter": 0.98, "slope_cm-1_per_GPa": 3.8, "kinetic_energy_and_motion": "C 99%; stretches Hf–C"}], "bulk_modulus_GPa": 160, "percent_change_of_axes_for_1_percent_of_volume": {"a": 0.3, "c": 0.39}}, "structure": {"cell": {"a": 3.287, "c": 49.672}, "sites": [["Hf", "3a", 0, 0, 0], ["Hf", "6c", 0, 0, 0.1918], ["Hf", "6c", 0, 0, 0.2819], ["Ga", "6c", 0, 0, 0.0967], ["C", "3b", 0, 0, 0.5], ["C", "6c", 0, 0, 0.3613]], "relaxed_in": "r²SCAN", "starting_structure": "a calculated one, made by putting other elements into a structure from the Materials Project or the Crystallography Open Database and relaxing it with the learned potential PET-OMat"}, "ground_state": {"method": "r²SCAN", "program": "dft", "energy_above_hull_meV_per_atom": 9, "magnetic_order": "none"}, "notes_on_the_results": {"notes": ["If it's really a metal, free electrons largely hide the infrared lines.", "A separate calculation of its harmonic spectrum, by frozen waves, found no imaginary mode at its own wavevectors."]}, "run_times": {"this_property": ["r²SCAN relaxation in a fixed cell (10 atoms, 625 k-points, 3 steps): 3 s on one H100 GPU.", "r²SCAN relaxation in a fixed cell, 2 runs (10 atoms, 625 k-points): 27 s (3 steps) and 53 s (4 steps) on 4 vCPUs.", "r²SCAN relaxation in a fixed cell, 2 runs (10 atoms, 625 k-points, 2 steps): 18 to 20 s each on 16 vCPUs (Intel Xeon).", "r²SCAN DFPT Γ-point phonons with their ground state, 3 runs (10 atoms, 625 k-points): 53 min to 2.0 h each on 16 vCPUs, summing to 4.7 h.", "Together these used 76 vCPU-hours and 3 s of an H100."]}}